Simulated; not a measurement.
{"formula": "Gd3AlO6", "space_group": "Cmc2_1", "property": "orbital make-up of the electronic states", "method": {"name": "r²SCAN, with Löwdin's projections of the states", "program": "our DFT code", "known_error": "In our tests on 61 crystals, our DFT code and VASP agreed within 0.05 eV on a centre and 1 point on a share nine times in ten, but another choice of orbitals often changes a share by 10 to 60% of itself, and typically moves a centre by 0.1 eV, or by 0.3 for an early metal's d and 0.7 for a metal's p."}, "notes": ["Our DFT code projects the states on free atoms' orbitals, made orthogonal by Löwdin's method, and our own script averages over energy, so counts and shares are approximate.", "A shell's centre is the mean energy of the middle 80% of its filled states, over all its element's atoms, and its marks are the means around their 10% and 90% points. Its count includes its share of the bonds, so a formally empty shell has one too.", "What a shell has below the lowest energy that is counted, as in the 2s bands of N, O and F, is left out, so its count can be short.", "r²SCAN puts Gd's filled 4f states about 3 eV too high, and its empty ones too low.", "Energies are from the valence-band top, and states are counted down to −12 eV. A shell may have gaps between its marks, so its centre is a mean and needn't be a level. Weight in a distant band can pull a mark far out, and the centre too.", "The shares of the highest filled and the lowest empty state are means over any states that are degenerate with them. Those within 0.3 eV can differ, since a flatter band nearby can outweigh that state.", "The rest of the states lies in shells that aren't named, such as most elements' outer s, or in no orbital, as between the atoms. Most metals' empty p shells aren't projected on, so their neighbours' counts and shares take in part of that weight.", "The d shell of Gd is wide enough to take in part of the neighbours' states, so its weight in the filled states can be too high.", "These states are calculated without spin–orbit coupling, which would split Gd 4f.", "The remaining notes are on the crystal's structure and ground state.", "The gap in r²SCAN is typically 20 to 30% too narrow, by our tests.", "r²SCAN can choose the wrong magnetic order, or give one to a crystal that really has none."], "caution": "The crystal's structure or ground state is in some doubt; see the notes after the results.", "structure": {"cell": {"a": 8.952, "b": 11.218, "c": 5.43}, "sites": [["Gd", "4a", 0, 0.1042, 0], ["Gd", "8b", 0.1923, 0.3938, 0.0431], ["Al", "4a", 0, 0.3062, 0.58], ["O", "4a", 0, 0.2861, 0.2573], ["O", "4a", 0, 0.454, 0.7], ["O", "8b", 0.1518, 0.2394, 0.7399], ["O", "8b", 0.16, 0.0142, 0.2737]], "relaxed_in": "r²SCAN", "starting_structure": "a calculated one from the Open Quantum Materials Database"}, "values": {"filled_shells": {"Gd 5d": {"electrons_per_atom": 1.2, "centre_eV": -2.38, "lower_mark_eV": -3.7, "upper_mark_eV": -1.0}, "Gd 4f": {"electrons_per_atom": 7.1, "centre_eV": -2.1, "lower_mark_eV": -2.5, "upper_mark_eV": -1.4}, "Al 3p": {"electrons_per_atom": 0.7, "centre_eV": -3.02, "lower_mark_eV": -3.7, "upper_mark_eV": -1.5}, "O 2p": {"electrons_per_atom": 5.0, "centre_eV": -1.88, "lower_mark_eV": -3.5, "upper_mark_eV": -0.5}}, "shares_within_0.3_eV_of_the_valence_band_top_percent": {"O 2p": 81, "Gd 4f": 13, "Gd 5d": 4, "the rest": 2}, "shares_within_0.3_eV_of_the_conduction_band_bottom_percent": {"Gd 4f": 73, "Gd 5d": 19, "O 2p": 3, "Al 3p": 1, "the rest": 4}, "shares_of_the_highest_filled_state_percent": {"O 2p": 86, "Gd 4f": 10, "Gd 5d": 2, "the rest": 2}, "shares_of_the_lowest_empty_state_percent": {"Gd 4f": 48, "Gd 5d": 16, "O 2p": 4, "Al 3p": 1, "the rest": 32}}, "ground_state": {"method": "r²SCAN", "program": "our DFT code", "energy_above_hull_meV_per_atom": 12, "magnetic_order": "antiferromagnetic", "kind_of_order_is_decided_in_this_method": false}, "notes_on_the_results": {"notes": ["The remaining notes are on the crystal's structure and ground state.", "The magnetic order is undecided, since the lowest states are too close to rank with confidence.", "The gap depends on the order: in r²SCAN and on the same k-points, another state, with a net moment of 7.0 μB per formula unit, has a gap that is 0.08 eV narrower."]}, "run_times": {"this_property": ["Our DFT code, r²SCAN single point with density of states (20 atoms, 80 k-points, 640-point k-mesh for the density of states, spin-polarised): 3.0 min on 16 vCPUs (Intel Xeon)."]}}